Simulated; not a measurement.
{"formula": "CdP2", "space_group": "Pna2_1", "property": "point defect", "of": {"defect": "P vacancy", "site": ["P", "4a", 0.0065, 0.726, 0.1489]}, "method": {"name": "HSE06 supercell at one k-point, with the atoms held where r²SCAN left them after a search in PBEsol, and corrected for its size", "program": "VASP 6.6.1, with our DFT code for the band gap and the permittivities, and pydefect 0.10.1 for the correction", "known_error": "This sort of defect wasn't checked systematically, but donors' levels deeper than 0.1 eV were 0.3 eV from measured ones on average, and anion vacancies' 0.5 eV."}, "notes": ["VASP then ran HSE06 on six of the defect's structures and on the perfect cell, with the atoms held. Those are the states that were stable in r²SCAN or might become so, and the hybrid hasn't tested any other charge. The valence-band top is the perfect cell's highest level, moved by r²SCAN's step from its k-point to the true top, and the gap of 2.1 eV is HSE06's by our DFT code.", "The remaining notes are on the crystal's structure and ground state.", "The gap in r²SCAN is typically 20 to 30% too narrow, by our tests."], "caution": "Some of these results are doubtful; see the notes after them.", "structure": {"cell": {"a": 9.931, "b": 5.434, "c": 5.202}, "sites": [["Cd", "4a", 0.1522, 0.1009, 0], ["P", "4a", 0.0065, 0.726, 0.1489], ["P", "4a", 0.12, 0.4409, 0.3456]], "relaxed_in": "r²SCAN", "starting_structure": "a measured one from the Crystallography Open Database"}, "values": {"host_band_gap_eV": 2.11, "stable_charges": [1, 0, -1, -2], "transition_levels": [{"charges": "+1/0", "above_valence_band_eV": 1.03, "below_conduction_band_eV": 1.08}, {"charges": "0/-1", "above_valence_band_eV": 1.12, "below_conduction_band_eV": 1.0}, {"charges": "-1/-2", "above_valence_band_eV": 1.98, "below_conduction_band_eV": 0.13}]}, "ground_state": {"method": "r²SCAN", "program": "our DFT code", "energy_above_hull_meV_per_atom": 0, "magnetic_order": "none"}, "notes_on_the_results": {"notes": ["Charges from +3 to −3 were calculated, in a supercell of 48 atoms whose images lie 10.9 Å apart. There, at one mean-value k-point, away from Γ, VASP relaxed 27 defect structures with PBEsol, and then, with r²SCAN, the best at each charge that the defect held. A relaxation stops, often at its first step in the second functional, once it is predicted to gain under 4 meV more in the first or 8 meV in the second, and that gain is counted. One that runs out of steps may have up to 50 meV left. The size correction (after Kumagai and Oba) uses a static permittivity of 10.4 to 11.0 by axis. Of two sites it is on the one that is lowest at a charge of +1, by 0.11 eV in PBEsol. Its other charges were started only there, and on another site its levels may differ.", "As the Fermi level rises through the gap, the defect's charge goes from +1 to 0, then −1, then −2. (+1/0) lies 1.03 eV above the valence-band top and 1.08 eV below the conduction-band bottom. (0/−1) lies 1.12 eV above the valence-band top and 1.00 eV below the conduction-band bottom. (−1/−2) lies 1.98 eV above the valence-band top and 0.13 eV below the conduction-band bottom.", "Counting from the valence-band top, the study from r²SCAN's energies, in the same gap, has (+1/0) at 0.93 eV; (0/−1) at 1.08 eV; (−1/−2) at 1.90 eV; (−2/−3) at 2.05 eV.", "At a charge of +1, its 2 nearest P (at first 2.17 to 2.21 Å away) move about 0.5 Å inwards, and its 2 nearest Cd (at first 2.59 to 2.62 Å away) move about 0.45 Å outwards. At a charge of 0, with one unpaired electron and 46% of the atoms' spin on one P, its 2 nearest P (at first 2.17 to 2.21 Å away) move by 0.1 to 0.4 Å inwards, and its 2 nearest Cd (at first 2.59 to 2.62 Å away) move about 0.25 Å outwards. At a charge of −1, one Cd atom nearby moves 1.1 Å towards the site, and then has 5 P at 2.75 to 3.13 Å. At a charge of −2, with one unpaired electron and 64% of the atoms' spin on two Cd and two P, one Cd atom nearby moves 2.0 Å, into the empty site, and then has 2 P at 2.55 to 2.60 Å and 1 Cd at 2.90 Å.", "That near the conduction-band bottom, and at so high a charge, (−1/−2) may not lie in the gap at all, given the error of the correction for the cell's size.", "At a charge of −2 it has in effect become Cd on P's site beside a vacancy of Cd. No barrier to that change was calculated, so a plain vacancy may persist, with other levels. Only the nearest neighbours are listed, so longer bonds may be left out.", "The charge 0 is stable by only 0.05 eV, which is within this method's error, so it may not be stable at all.", "Another form of this crystal is 1 meV per atom lower, so this one may be unstable to a distortion that this supercell can't hold."]}, "run_times": {"this_property": ["Our DFT code, r²SCAN single point (12 atoms, 36 k-points): 11 s on 4 vCPUs (AMD EPYC).", "Our DFT code, HSE06 single point with band energies (12 atoms, 54 k-points, bands at 8 k-points): 2.1 min on 16 vCPUs (AMD EPYC).", "Our DFT code, r²SCAN single point with band energies (12 atoms, 64 k-points, bands at 4 k-points): 14 s on 4 vCPUs (AMD EPYC).", "Our DFT code, r²SCAN DFPT Γ-point phonons, permittivity and Born charges with their ground state (12 atoms, 75 k-points, 75-point k-mesh for the density and further k-points of its own for the field's response): 48 s on 16 vCPUs (AMD EPYC).", "pydefect, finite-size charge corrections, 35 runs: 2 to 3 s each on 4 vCPUs, summing to 71 s.", "Its runs, timed or not, include those on the perfect crystal, and the semilocal search for the defect's structures."]}}